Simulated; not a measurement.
{"formula": "Ba4MnSb4", "space_group": "P4_2/nmc", "property": "orbital make-up of the electronic states", "method": {"name": "r²SCAN+rVV10, with Löwdin's projections of the states", "program": "our DFT code", "known_error": "In our tests on 61 crystals, our DFT code and VASP agreed within 0.05 eV on a centre and 1 point on a share nine times in ten, but another choice of orbitals often changes a share by 10 to 60% of itself, and typically moves a centre by 0.1 eV, or by 0.3 for an early metal's d and 0.7 for a metal's p."}, "notes": ["Our DFT code projects the states on free atoms' orbitals, made orthogonal by Löwdin's method, and our own script averages over energy, so counts and shares are approximate.", "A shell's centre is the mean energy of the middle 80% of its filled states, over all its element's atoms, and its marks are the means around their 10% and 90% points. Its count includes its share of the bonds, so a formally empty shell has one too.", "Energies are from the Fermi level, and states are counted down to −12 eV, or −17 for Ba 5p, Sb 5s and Sb 5p. A shell may have gaps between its marks, so its centre is a mean and needn't be a level. Weight in a distant band can pull a mark far out, and the centre too.", "Densities of states are of both spins, and are converged to about 5%, except beside narrow peaks and in dips. Those at the Fermi level are averaged over about 0.1 eV, so beside a steep edge they take in its tail.", "The rest of the states lies in shells that aren't named, such as most elements' outer s, or in no orbital, as between the atoms. Most metals' empty p shells aren't projected on, so their neighbours' counts and shares take in part of that weight.", "The empty d shell of Ba is projected on for the shares, and not for the counts.", "The d shell of Ba is wide enough to take in part of the neighbours' states, so its weight at the Fermi level can be too high.", "These states are calculated without spin–orbit coupling, which would split Ba 5p and Sb 5p.", "The remaining notes are on the crystal's structure and ground state.", "r²SCAN+rVV10 can give a metal moments that are too large, or that the real one lacks, and can choose the wrong order."], "values": {"filled_shells": {"Ba 5p": {"electrons_per_atom": 6.0, "centre_eV": -13.27, "lower_mark_eV": -13.4, "upper_mark_eV": -13.2}, "Mn 3d": {"electrons_per_atom": 5.5, "centre_eV": -2.93, "lower_mark_eV": -3.3, "upper_mark_eV": -1.0}, "Sb 5s": {"electrons_per_atom": 1.8, "centre_eV": -8.14, "lower_mark_eV": -8.6, "upper_mark_eV": -7.3}, "Sb 5p": {"electrons_per_atom": 4.6, "centre_eV": -1.14, "lower_mark_eV": -2.6, "upper_mark_eV": -0.3}}, "states_at_the_fermi_level_per_eV_per_atom": 0.49, "mean_states_per_eV_per_atom_in_ranges_from_the_fermi_level": {"−1.5 to 0 eV": 1.13, "−0.3 to 0 eV": 0.91, "0 to 0.3 eV": 0.36, "0 to 1.5 eV": 0.24}, "shares_at_the_fermi_level_percent": {"Sb 5p": 68, "Ba 5d": 22, "Mn 3d": 4, "Sb 5s": 1, "the rest": 5}, "states_at_the_fermi_level_per_eV_per_atom_of_its_element": {"Ba 5d": 0.24, "Mn 3d": 0.19, "Sb 5s": 0.011, "Sb 5p": 0.75}}, "structure": {"origin_choice": 2, "cell": {"a": 9.968, "c": 7.176}, "sites": [["Ba", "8g", 0.25, 0.018, 0.5624], ["Mn", "2a", 0.75, 0.25, 0.75], ["Sb", "8g", 0.25, 0.5222, 0.0548]], "relaxed_in": "r²SCAN+rVV10", "starting_structure": "a calculated one from the Alexandria database"}, "ground_state": {"method": "r²SCAN+rVV10", "program": "our DFT code", "energy_above_hull_meV_per_atom": 101, "magnetic_order": "ferromagnetic"}, "notes_on_the_results": {"notes": ["Within 1.5 eV of the Fermi level the density of states, per eV and atom and averaged over about 0.1 eV, is highest (1.45) at −0.50 eV. It stays above half of that from −0.97 to −0.08 eV. Within 1.5 eV of the Fermi level it is lowest (0.008) at +1.00 eV.", "The remaining notes are on the crystal's structure and ground state.", "Spin–orbit coupling takes the ground state's density of states at the Fermi level from 0.49 to 0.61 per eV per atom."]}, "run_times": {"this_property": ["Our DFT code, r²SCAN+rVV10 single point with density of states, 2 runs (18 atoms, 80 k-points, 441-point k-mesh for the density of states, spin-polarised): 2.7 to 2.8 min each on 16 vCPUs (Intel Xeon).", "Of these, the runs added for the analysis of the shells (methods run: r²SCAN+rVV10) used 43 vCPU-minutes.", "Of these, the runs added for the analysis of the Fermi level (methods run: r²SCAN+rVV10) used 44 vCPU-minutes.", "A calculation may also rest on runs that weren't added for it."]}}